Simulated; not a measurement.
{"formula": "C10H16O10Zn", "space_group": "P-1", "property": "Seebeck coefficient against doping and temperature", "of": {"carriers": "holes"}, "method": {"name": "Boltzmann equation at a constant relaxation time, on HSE06's bands with spin–orbit coupling, as our own script fitted them to its levels and r²SCAN's", "program": "The DFT code and BoltzTraP2 26.3.1", "known_error": "In our only tests with gaps over 1 eV in r²SCAN, on three oxides and TiCoSb, whose gaps reach 2.2 eV, it fell short of all 14 measured coefficients, typically by a third. Our checks add no k-points between the lines that a note describes, so a value can occasionally be off by several times what they show, above all where many bands cross near an edge, as in a supercell."}, "notes": ["Each mass is that of one parabolic band with as many holes and the same conductivity or Seebeck coefficient.", "While one sign of carrier conducts, the coefficient depends on how the relaxation time changes with energy, and not on its length. The second set of values has scattering in proportion to the density of states, which in doped crystals missed measurements by more, nearly always falling short, and sometimes had the wrong sign.", "The highest power factor is sought among the dopings of 10¹⁷ to 10²¹ per cm³ that give the coefficient the carriers' own sign, and leave the Fermi level within 0.5 eV of the gap.", "Doping only moves the Fermi level in the static crystal's bands, which is crude at 10²¹ per cm³. Phonon drag and polarons are left out, and whether the crystal can be so doped or so heated isn't calculated.", "The remaining notes are on the crystal's structure and ground state.", "The gap in r²SCAN+rVV10 is typically 20 to 30% too narrow, by our tests."], "caution": "Some of these results are doubtful; see the notes after them.", "values": {"net_doping_per_cm3": [1e+18, 1e+19, 1e+20, 1e+21], "seebeck_coefficient_microvolt_per_K": {"300 K": [676, 477, 280, 91], "600 K": [724, 526, 327, 124], "900 K": [740, 541, 342, 135]}, "seebeck_coefficient_with_scattering_by_density_of_states_microvolt_per_K": {"300 K": [660, 462, 264, 88], "600 K": [720, 521, 323, 125], "900 K": [739, 540, 341, 135]}, "seebeck_coefficient_by_axis_microvolt_per_K": {"best conducting": {"300 K": [684, 486, 288, 100], "600 K": [732, 533, 334, 130], "900 K": [744, 546, 347, 138]}, "second": {"300 K": [645, 447, 247, 39], "600 K": [687, 489, 289, 85], "900 K": [713, 514, 315, 112]}, "third": {"300 K": [null, null, null, null], "600 K": [null, null, null, null], "900 K": [null, null, null, null]}}, "conductivity_over_relaxation_time_1e18_per_ohm_m_s": {"300 K": [0.0048, 0.048, 0.47, 4.0], "600 K": [0.0038, 0.038, 0.38, 3.3], "900 K": [0.0031, 0.031, 0.31, 2.7]}, "conductivity_over_relaxation_time_by_axis_1e18_per_ohm_m_s": {"best conducting": {"300 K": [0.011, 0.11, 1.1, 10], "600 K": [0.0096, 0.096, 0.95, 8.6], "900 K": [0.008, 0.08, 0.79, 7.0]}, "second": {"300 K": [0.0032, 0.032, 0.3, 1.8], "600 K": [0.0019, 0.019, 0.18, 1.3], "900 K": [0.0013, 0.013, 0.13, 0.96]}, "third": {"300 K": [null, null, null, null], "600 K": [null, null, null, null], "900 K": [null, null, null, null]}}, "fermi_level_below_the_valence_band_top_eV": {"300 K": [-0.15, -0.09, -0.03, 0.06], "600 K": [-0.35, -0.23, -0.11, 0.04], "900 K": [-0.56, -0.38, -0.2, 0.01]}, "conductivity_mass_in_electron_masses": {"300 K": [5.9, 5.9, 6.0, 7.0], "600 K": [7.4, 7.4, 7.5, 8.6], "900 K": [9.1, 9.1, 9.2, 11]}, "seebeck_mass_in_electron_masses": {"300 K": [4.1, 4.1, 4.0, 3.2], "600 K": [3.0, 3.0, 2.9, 2.3], "900 K": [2.2, 2.2, 2.2, 1.8]}, "highest_power_factor_over_relaxation_time_1e10_W_per_m_K2_s": {"300 K": 4.8, "600 K": 6.2, "900 K": 5.7}, "doping_at_that_power_factor_per_cm3": {"300 K": 3e+20, "600 K": 5e+20, "900 K": 5e+20}, "seebeck_coefficient_at_that_power_factor_microvolt_per_K": {"300 K": 176, "600 K": 190, "900 K": 200}, "gap_of_these_bands_eV": 4.18}, "structure": {"cell": {"a": 4.831, "b": 5.537, "c": 11.753, "alpha": 93.95, "beta": 94.43, "gamma": 94.96}, "sites": [["Zn", "1a", 0, 0, 0], ["H", "2i", 0.0392, 0.7013, 0.6462], ["H", "2i", 0.1596, 0.6877, 0.8426], ["H", "2i", 0.2181, 0.362, 0.9251], ["H", "2i", 0.278, 0.727, 0.3897], ["H", "2i", 0.3322, 0.3678, 0.5101], ["H", "2i", 0.3812, 0.9192, 0.8428], ["H", "2i", 0.4484, 0.2875, 0.0196], ["H", "2i", 0.4934, 0.5658, 0.3001], ["C", "2i", 0.0217, 0.8325, 0.5821], ["C", "2i", 0.1891, 0.2057, 0.5063], ["C", "2i", 0.1831, 0.7494, 0.2105], ["C", "2i", 0.2121, 0.038, 0.5891], ["C", "2i", 0.391, 0.7343, 0.3127], ["O", "2i", 0.0366, 0.3913, 0.7951], ["O", "2i", 0.2634, 0.8229, 0.8903], ["O", "2i", 0.2469, 0.9006, 0.1393], ["O", "2i", 0.2531, 0.3177, 1.0047], ["O", "2i", 0.411, 0.0599, 0.6789]], "relaxed_in": "r²SCAN+rVV10", "starting_structure": "a measured one from the Crystallography Open Database"}, "ground_state": {"method": "r²SCAN+rVV10", "program": "dft", "energy_above_hull_meV_per_atom": 148, "magnetic_order": "none"}, "notes_on_the_results": {"notes": ["The holes are so heavy that they may hop rather than move in bands, which the calculation assumes.", "The bands are r²SCAN's, corrected by a fit to HSE06's own levels at 37 k-points. Near the edges the fit misses a point that is left out of it by about 1 meV, on average.", "The bands have a gap of 4.18 eV, against a gap of 3.38 eV in r²SCAN with spin–orbit coupling.", "Within 0.3 eV of their top, the valence bands have maxima at the zone-boundary point k = (0.5, 0, 0) (one valley). Here k is in the reciprocal axes of the conventional cell. Valleys with a barrier of under 15 meV between them count as one. Where two bands cross, the interpolation can make the crossing look like a valley.", "The sums count the calculated bands' states within 1.2 eV of the band edges, with BoltzTraP2's limit on the Fermi function's argument (fd._FD_XMAX) set to 60. For the second set, our script finds the mean squared velocity at each energy in bins of 0.005 meV, on up to eight randomly shifted k-meshes.", "BoltzTraP2 interpolated the bands from 604 k-points that symmetry leaves distinct, and misses further points near the edges by about 1 meV. The crystal's lattice planes lie up to 11.7 Å apart, so each k-point near a band edge was put on a line of 12 across the zone, at right angles to those planes. As a check, the sums were repeated with lines of half as many, and with a Fourier series that is smoother from one line to the next, each time with other random shifts. That changes the given tables of Seebeck coefficients and conductivities by 5% or less, with a coefficient's size taken as at least 86 μV/K and at most 500. The values along an axis are null wherever it conducts under 2% as well as the best, since the fit's errors of a few meV can exceed the bands' own dispersion along it.", "The values without an axis are for grains of all orientations side by side. In so low a symmetry the axes are the conductivity's principal ones, which are found anew at each doping and temperature. It can conduct under 5% as well along the third as it does at best, so the coefficient there is of little use.", "The remaining notes are on the crystal's structure and ground state.", "Its volume ends 7% smaller than in the measured structure from which it began. The calculation leaves out thermal and zero-point expansion."]}, "run_times": {"this_property": ["r²SCAN single point, 2 runs (37 atoms): 7 s (32 k-points) and 13 s (144 k-points) on 16 vCPUs (AMD EPYC).", "r²SCAN single point with band energies, 2 runs (37 atoms, 32 k-points): 9 s (bands at 45 k-points) and 15 s (bands at 132 k-points) on 16 vCPUs (AMD EPYC).", "r²SCAN+SOC single point with band energies, 5 runs (37 atoms, 32 k-points): from 27 s (bands at 4 k-points) to 2.2 min (bands at 103 k-points) on 16 vCPUs, summing to 5.1 min.", "Gaussian-process model of a hybrid's correction to the bands, 3 runs: 1 to 2 s each on 4 vCPUs (Intel Xeon), summing to 4 s.", "HSE06+SOC single point with band energies, 2 runs (37 atoms, 12 k-points, light settings): 4.0 min (bands at 12 k-points) and 4.5 min (bands at 18 k-points) on 16 vCPUs (Intel Xeon).", "r²SCAN+SOC single point with band energies, 4 runs (37 atoms, 32 k-points): from 52 s to 73 s (both of those: bands at 90 k-points) on 16 vCPUs (Intel Xeon), summing to 3.9 min.", "BoltzTraP2, band interpolation and Boltzmann transport, 3 runs (37 atoms, 3 bands): from 7 s (304 irreducible k-points) to 12 s (604 irreducible k-points) on 4 vCPUs (AMD EPYC), summing to 27 s.", "BoltzTraP2, band interpolation and search for valleys (37 atoms, 3 bands, 249 irreducible k-points): 4 s on 4 vCPUs (AMD EPYC).", "Together these used 4.9 vCPU-hours."]}}